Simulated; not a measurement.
{"formula": "YScSe3", "space_group": "Imm2", "property": "relaxed structure and formation energy", "method": {"name": "r²SCAN+rVV10", "program": "dft"}, "notes": ["A learned potential took the relaxation's first steps, and DFT finished it. No distortion of lower symmetry was looked for, except any that an order of spins or orbitals brings, so the crystal may be unstable against one.", "The hull is built from a list of measured and predicted phases of these elements, in the same method. Most of those were relaxed by a learned potential and then loosely by DFT, which in a few left the potential's cell as it was.", "In our tests the cohesive energies of 22 transition metals missed by 0.4 eV per atom on average, and a compound carries its elements' errors in proportion.", "A label such as Se1 counts that element's sites, in the structure's order.", "The formation energy is relative to hcp Y (ferromagnetic in r²SCAN+rVV10, unlike the real metal; the moments lower that metal by about 40 meV per Y atom), hcp Sc (ferromagnetic in r²SCAN+rVV10, unlike the real metal; the moments lower that metal by about 40 meV per Sc atom) and trigonal Se.", "Our list of phases has no other structure of this formula, so none was compared.", "The gap in r²SCAN+rVV10 is typically 20 to 30% too narrow, by our tests."], "values": {"formation_energy_eV_per_atom": -2.043, "energy_above_hull_meV_per_atom": 41, "cohesive_energy_eV_per_atom": 5.38, "band_gap_eV": 1.21, "gap_is_direct": false, "least_direct_gap_eV": 1.83, "density_g_per_cm3": 4.64, "volume_Å3_per_atom": 26.51, "magnetic_order": "none", "dimensions_of_bonding": 3, "is_polar": true, "nearest_neighbours_Å": {"Sc–Se": 2.7, "Y–Se": 2.78}, "neighbours": {"Y": "6 Se (2 at 2.78, 2 at 2.82 and 2 at 2.84 Å) [YSe₆ octahedron, angles 85 to 95°]", "Sc": "6 Se (2 at 2.70, 2 at 2.71 and 2 at 2.77 Å) [ScSe₆ octahedron, angles 87 to 94°]", "Se1": "2 Sc at 2.77 Å and 2 Y at 2.82 Å", "Se2": "2 Sc at 2.71 Å and 2 Y at 2.84 Å", "Se3": "2 Sc at 2.70 Å and 2 Y at 2.78 Å"}, "shortest_distances_of_other_pairs_Å": {"Y–Sc": 3.91, "Y–Y": 3.94, "Sc–Sc": 3.94}, "lowest_mixture_of_other_formulas": [{"formula": "Sc2Se3", "space_group": "Fddd", "share_of_atoms": 0.5, "formation_energy_eV_per_atom": -1.976, "structure_is_from": "the Materials Project"}, {"formula": "Y2Se3", "space_group": "Fddd", "share_of_atoms": 0.5, "formation_energy_eV_per_atom": -2.192, "structure_is_from": "the Materials Project"}], "energy_above_that_mixture_meV_per_atom": 41}, "structure": {"cell": {"a": 3.937, "b": 5.524, "c": 12.193}, "sites": [["Y", "2a", 0, 0, 0], ["Sc", "2a", 0, 0, 0.321], ["Se", "2b", 0, 0.5, 0.3341], ["Se", "2b", 0, 0.5, 0.6678], ["Se", "2b", 0, 0.5, 0.9724]], "relaxed_in": "r²SCAN+rVV10", "before_relaxation": {"source": "a calculated one from the Alexandria database", "space_group": "Imm2", "cell": {"a": 3.96, "b": 5.566, "c": 12.386}, "sites": [["Y", "2a", 0, 0, 0], ["Sc", "2a", 0, 0, 0.3198], ["Se", "2b", 0, 0.5, 0.3356], ["Se", "2b", 0, 0.5, 0.6673], ["Se", "2b", 0, 0.5, 0.9692]]}}, "notes_on_the_results": {"notes": ["Through its 6 Se, Y shares edges with 2 Y and 5 Sc, and corners with 2 Y (Y–Se–Y 166°) and 2 Sc. Through its 6 Se, Sc shares edges with 5 Y and 2 Sc, and corners with 2 Y and 2 Sc (Sc–Se–Sc 173°).", "No moments survive from a start with parallel spins.", "The band gap is indirect, from Γ to the zone-boundary point k = (0, 0, 1). The least direct gap lies at Γ. Here k is in the reciprocal axes of the conventional cell."], "on_the_method": {"known_error": "On compounds with a large volume per atom in our tests, it missed measured formation enthalpies by 0.06 eV per atom and volumes by 1.7% on average. Its competing phases and elements may have used any of our builds. Put on one zero, their energies agreed within 0.13 meV per atom in nine of ten, but about one magnetic run in fifty ended in another state."}}, "run_times": {"relaxation_and_ground_state": ["The learned potential PET-MAD, first guess at the structure, which DFT may not use (5 atoms): 13 s on 4 vCPUs (Intel Xeon).", "r²SCAN+rVV10 single point, 2 runs (5 atoms): 11 s (64 k-points, spin-polarised) and 23 s (320 k-points) on 4 vCPUs (Intel Xeon).", "r²SCAN+rVV10 relaxation (5 atoms, 64 k-points, 5 steps): 13 s on 4 vCPUs (Intel Xeon).", "r²SCAN+rVV10 single point with band energies, 2 runs (5 atoms, 64 k-points): 12 s (bands at 33 k-points) and 17 s (bands at 96 k-points) on 4 vCPUs (Intel Xeon).", "Together these used 5.9 vCPU-minutes."]}}